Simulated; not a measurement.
{"formula": "RbTlGeI4", "space_group": "I4mm", "property": "relaxed structure and formation energy", "method": {"name": "r²SCAN+rVV10", "program": "our DFT code"}, "notes": ["A learned potential took the relaxation's first steps, and DFT finished it. No distortion of lower symmetry was looked for, except any that an order of spins or orbitals brings, so the crystal may be unstable against one.", "The values with spin–orbit coupling rest on a further run, with no atom moved. All the others leave it out. In our tests on six compounds, our DFT code and VASP differed by 0.01 eV per atom on average in the coupling's effect on the formation energy.", "The hull is built from a list of measured and predicted phases of these elements, in the same method. Most of those were relaxed by a learned potential and then loosely by DFT, which in a few left the potential's cell as it was.", "Without spin–orbit coupling, which lowers free atoms of Tl, Pb, Bi and Po, the cohesive energy is too high.", "A label such as I1 counts that element's sites, in the structure's order.", "The formation energy is relative to bcc Rb, hcp Tl, diamond Ge and solid I₂.", "Our list of phases has no other structure of this formula, so none was compared.", "Without spin–orbit coupling, the gap in r²SCAN+rVV10 of a halide of Tl or Pb is typically about 10% too narrow.", "With spin–orbit coupling a gap in r²SCAN+rVV10 is usually too narrow, so it needn't be nearer the real one than the gap without."], "structure": {"cell": {"a": 5.752, "c": 17.808}, "sites": [["Rb", "2a", 0, 0, 0], ["Tl", "2a", 0, 0, 0.2759], ["Ge", "2a", 0, 0, 0.6421], ["I", "2a", 0, 0, 0.463], ["I", "2a", 0, 0, 0.8023], ["I", "4b", 0, 0.5, 0.1385]], "relaxed_in": "r²SCAN+rVV10", "before_relaxation": {"source": "a calculated one from the Alexandria database", "space_group": "I4mm", "cell": {"a": 5.903, "c": 18.068}, "sites": [["Rb", "2a", 0, 0, 0], ["Tl", "2a", 0, 0, 0.2779], ["Ge", "2a", 0, 0, 0.6412], ["I", "2a", 0, 0, 0.4644], ["I", "2a", 0, 0, 0.8008], ["I", "4b", 0, 0.5, 0.1395]]}}, "values": {"formation_energy_eV_per_atom": -0.782, "energy_above_hull_meV_per_atom": 62, "cohesive_energy_eV_per_atom": 2.65, "band_gap_eV": 0.88, "gap_is_direct": true, "least_direct_gap_eV": 0.88, "density_g_per_cm3": 4.9, "volume_Å3_per_atom": 42.08, "magnetic_order": "none", "formation_energy_with_spin_orbit_eV_per_atom": -0.746, "band_gap_with_spin_orbit_eV": 0.76, "least_direct_gap_with_spin_orbit_eV": 0.76, "dimensions_of_bonding": 3, "is_polar": true, "nearest_neighbours_Å": {"Ge–I": 2.85, "Tl–I": 3.33, "Rb–I": 3.52}, "neighbours": {"Rb": "9 I (1 at 3.52, 4 at 3.79 and 4 at 4.12 Å)", "Tl": "5 I (1 at 3.33 and 4 at 3.78 Å) [4 more I at 4.09 Å]", "Ge": "6 I (1 at 2.85, 4 at 2.88 and 1 at 3.19 Å)", "I1": "1 Ge at 3.19 Å, 1 Tl at 3.33 Å (Ge–I–Tl 180°) and 4 Rb at 4.12 Å", "I2": "1 Ge at 2.85 Å and 1 Rb at 3.52 Å", "I3": "2 Ge at 2.88 Å (177° apart), 2 Tl at 3.78 Å and 2 Rb at 3.79 Å"}, "lowest_mixture_of_other_formulas": [{"formula": "RbGeI3", "space_group": "P2_12_12_1", "share_of_atoms": 0.476, "formation_energy_eV_per_atom": -0.89, "structure_is_from": "the Materials Project"}, {"formula": "Tl4GeI6", "space_group": "P4/mnc", "share_of_atoms": 0.393, "formation_energy_eV_per_atom": -0.622, "structure_is_from": "the Materials Project"}, {"formula": "Rb4GeI6", "space_group": "R-3c", "share_of_atoms": 0.131, "formation_energy_eV_per_atom": -1.338, "structure_is_from": "Alexandria"}], "energy_above_that_mixture_meV_per_atom": 62}, "notes_on_the_results": {"notes": ["Through its 5 I, Tl shares edges with 4 Ge, and corners with 4 Tl (Tl–I–Tl 99°) and 1 Ge. Through its 6 I, Ge shares edges with 4 Tl, and corners with 1 Tl and 4 Ge (Ge–I–Ge 177°). That count leaves out Rb.", "No moments survive from a start with parallel spins.", "The band gap is direct, at the zone-boundary point k = (0.5, 0.5, 0). The valence bands are as high at the zone-boundary point k = (0.5, 0.5, 0.5), to within 0.01 eV. Here k is in the reciprocal axes of the conventional cell."], "on_the_method": {"known_error": "On compounds with a large volume per atom in our tests, it missed measured formation enthalpies by 0.06 eV per atom and volumes by 1.7% on average. Its competing phases and elements may have used any of our builds. Put on one zero, their energies agreed within 0.13 meV per atom in nine of ten, but about one magnetic run in fifty ended in another state."}}, "run_times": {"relaxation_and_ground_state": ["The learned potential PET-MAD, first guess at the structure, which DFT may not use (7 atoms): 13 s on 4 vCPUs (AMD EPYC).", "Our DFT code, r²SCAN+rVV10 single point, 2 runs (7 atoms, 32 k-points): 10 s and 22 s (spin-polarised) on 4 vCPUs (Intel Xeon).", "Our DFT code, r²SCAN+rVV10 relaxation, 2 runs (7 atoms): 29 s (32 k-points, 7 steps) and 39 s (75 k-points, 8 steps) on 4 vCPUs (Intel Xeon).", "Our DFT code, r²SCAN+rVV10 relaxation (7 atoms, 147 k-points, 5 steps): 15 s on 16 vCPUs (Intel Xeon).", "Our DFT code, r²SCAN+rVV10 single point with band energies, 2 runs (7 atoms, 32 k-points): 17 s (bands at 18 k-points) and 31 s (bands at 40 k-points) on 4 vCPUs (Intel Xeon).", "Our DFT code, r²SCAN+rVV10+SOC single point with band energies, 2 runs (7 atoms, 32 k-points): 10 s (bands at 11 k-points) and 18 s (with a search for the band edges over many further k-points) on 16 vCPUs (Intel Xeon).", "Together these used 22 vCPU-minutes."]}}